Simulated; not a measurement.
{"formula": "PtCu3", "space_group": "Pm-3m", "property": "relaxed structure and ground state", "method": {"name": "AM05", "program": "VASP 6.6.1", "in_general": "The crystal is relaxed with density functional theory in VASP, a plane-wave PAW code, using AM05, a GGA functional, with spin. DFT starts from a learned potential's guess (PET-MAD or PET-OMat) where that lies near the starting structure, and from the starting structure too where the guess goes far. A few collinear magnetic orders are tried wherever a moment survives, and the relaxation keeps the starting symmetry unless such an order lowers it. All this is at 0 K, for perfectly ordered crystals, without zero-point energy, spin–orbit coupling, a Hubbard U or long-range dispersion forces. VASP gives the energies, forces and stresses, and our own optimiser moves the atoms and the cell, with the stress corrected for the finite cutoff."}, "values": {"volume_Å3_per_atom": 12.3, "density_g_per_cm3": 13.02, "formation_energy_eV_per_atom": -0.132, "band_gap_eV": 0.0, "magnetic_order": "none"}, "structure": {"cell": {"a": 3.664}, "sites": [["Pt", "1a", 0, 0, 0], ["Cu", "3c", 0, 0.5, 0.5]], "relaxed_in": "AM05", "starting_structure": "a calculated one from the Materials Project", "before_relaxation": {"space_group": "Pm-3m", "cell": {"a": 3.683}, "sites": [["Pt", "1a", 0, 0, 0], ["Cu", "3c", 0, 0.5, 0.5]]}}, "notes_on_the_results": {"notes": ["Relaxed PtCu₃: space group Pm-3m, 4 atoms in the primitive cell, 12.30 Å³ per atom, 13.02 g/cm³", "Neighbours: Pt has 12 Cu at 2.59 Å [cuboctahedron]. Cu has 4 Pt at 2.59 Å and 8 Cu at 2.59 Å [cuboctahedron]. The shortest Pt–Pt distance is 3.66 Å.", "Formation energy: −0.132 eV per atom, from fcc Pt (space group Fm-3m) and fcc Cu (space group Fm-3m).", "Magnetism: no moments. No lower state came from starting with parallel spins.", "Band gap (AM05): none, so it is a metal. The density of states at the Fermi level, averaged over about 0.1 eV, is 0.43 per eV per atom."]}, "run_times": {"this_calculation": ["VASP, AM05 single point, 3 runs (4 atoms, light settings): from 9 s (500 k-points) to 15 s (500 k-points, spin-polarised) on 16 vCPUs (Intel Xeon), summing to 37 s.", "The learned potential PET-OMat, finite-difference Hessian to precondition DFT's relaxation, 2 runs (4 atoms): 8 s each on 4 vCPUs (AMD EPYC).", "VASP, AM05 relaxation, 2 runs (4 atoms, 3 steps): 22 s (500 k-points) and 64 s (2,916 k-points) on 16 vCPUs.", "VASP, AM05 single point with band energies (4 atoms, 864 k-points, bands at 91 k-points): 19 s on 16 vCPUs (Intel Xeon).", "Together these used 39 vCPU-minutes."]}}